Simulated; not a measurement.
{"formula": "Pd3Pt", "space_group": "P-6m2", "property": "relaxed structure and formation energy", "method": {"name": "r²SCAN", "program": "dft", "known_error": "On alloys and other crystals with few anions or none in our tests, it missed measured formation enthalpies by 0.05 eV per atom and volumes by 1.5% on average. Its competing phases and elements may have used any of our builds. Put on one zero, their energies agreed within 0.13 meV per atom in nine of ten, but about one magnetic run in fifty ended in another state."}, "notes": ["A learned potential took the relaxation's first steps, and DFT finished it. No distortion of lower symmetry was looked for, except any that an order of spins or orbitals brings, so the crystal may be unstable against one.", "The values with spin–orbit coupling rest on a further run, with no atom moved and the spins started along c. All the others leave it out.", "The hull is built from a list of measured and predicted phases of these elements, in the same method. Most of those were relaxed by a learned potential and then loosely by DFT, which in a few left the potential's cell as it was.", "In our tests the cohesive energies of 22 transition metals missed by 0.4 eV per atom on average, and a compound carries its elements' errors in proportion.", "The states at the Fermi level are averaged over about 0.1 eV.", "A label such as Pd1 counts that element's sites, in the structure's order.", "The formation energy is relative to fcc Pd (ferromagnetic in r²SCAN, unlike the real metal; the moments lower that metal by about 10 meV per Pd atom) and fcc Pt.", "The magnetic orders were compared without spin–orbit coupling, which is strong on Pt, and can change which is lowest."], "caution": "Some of these results are doubtful; see the notes after them.", "values": {"formation_energy_eV_per_atom": -0.002, "energy_above_hull_meV_per_atom": 24, "cohesive_energy_eV_per_atom": 4.5, "band_gap_eV": 0.0, "states_at_fermi_level_per_eV_per_atom": 1.39, "unenhanced_sommerfeld_coefficient_mJ_per_K2_per_mol_of_atoms": 3.27, "density_g_per_cm3": 14.17, "volume_Å3_per_atom": 15.07, "magnetic_order": "ferromagnetic", "kind_of_order_is_decided_in_this_method": true, "net_moment_μB_per_formula_unit": 1.67, "formation_energy_with_spin_orbit_eV_per_atom": -0.005, "band_gap_with_spin_orbit_eV": 0.0, "states_at_fermi_level_with_spin_orbit_per_eV_per_atom": 1.54, "dimensions_of_bonding": 3, "is_polar": false, "nearest_neighbours_Å": {"Pd–Pd": 2.76, "Pt–Pt": 2.76}, "neighbours": {"Pd1": "12 Pd (6 at 2.76 and 6 at 2.77 Å) [anticuboctahedron]", "Pd2": "9 Pd (6 at 2.76 and 3 at 2.77 Å) and 3 Pt at 2.80 Å [cuboctahedron]", "Pt": "6 Pt at 2.76 Å and 6 Pd at 2.80 Å [anticuboctahedron]"}, "lowest_mixture_of_other_formulas": [{"formula": "Pd7Pt", "space_group": "Fm-3m", "share_of_atoms": 0.5, "formation_energy_eV_per_atom": -0.015, "structure_is_from": "Alexandria"}, {"formula": "Pd5Pt3", "space_group": "R-3m", "share_of_atoms": 0.5, "formation_energy_eV_per_atom": -0.035, "structure_is_from": "Alexandria"}], "energy_above_that_mixture_meV_per_atom": 23}, "structure": {"cell": {"a": 2.759, "c": 9.146}, "sites": [["Pd", "1a", 0, 0, 0], ["Pd", "2h", "1/3", "2/3", 0.2484], ["Pt", "1f", "2/3", "1/3", 0.5]], "relaxed_in": "r²SCAN", "before_relaxation": {"source": "a calculated one from the Alexandria database", "space_group": "P-6m2", "cell": {"a": 2.781, "c": 9.231}, "sites": [["Pd", "1a", 0, 0, 0], ["Pd", "2h", "1/3", "2/3", 0.2487], ["Pt", "1f", "2/3", "1/3", 0.5]]}}, "notes_on_the_results": {"notes": ["The crystal lies 24 meV per atom above another structure of this formula, one built by analogy with a form of LiPd₃, in space group Cmmm. That structure has a formation energy of −0.026 eV per atom and 15.0 Å³ per atom, and is listed with 4 atoms in its primitive cell. On its own mesh of k-points, that structure's gap is zero in r²SCAN.", "DFT often gives a metal weak moments that the real one lacks, so this one's may not be real.", "Spin–orbit coupling's change in the states at the Fermi level is so large that it may come from a sharp peak in the density of states, and is then unreliable."]}, "run_times": {"relaxation_and_ground_state": ["The learned potential PET-MAD, first guess at the structure, which DFT may not use (4 atoms): 18 s on 4 vCPUs (AMD EPYC).", "r²SCAN single point, 13 runs: from 6 s (4 atoms, 980 k-points, light settings) to 43 s (8 atoms, 588 k-points, spin-polarised, light settings) on 4 vCPUs (Intel Xeon), summing to 4.6 min.", "r²SCAN single point (8 atoms, 2,304 k-points, spin-polarised): 38 s on 16 vCPUs (Intel Xeon).", "r²SCAN relaxation (4 atoms, 784 k-points, spin-polarised, 4 steps): 31 s on 4 vCPUs (Intel Xeon).", "r²SCAN relaxation, 2 runs (spin-polarised, 5 steps): 39 s (4 atoms, 4,608 k-points) and 84 s (8 atoms, 2,304 k-points) on 16 vCPUs (Intel Xeon).", "r²SCAN single point with band energies (4 atoms, 4,608 k-points, bands at 258 k-points, spin-polarised): 29 s on 16 vCPUs (Intel Xeon).", "r²SCAN single point with density of states (4 atoms, 3,087 k-points, spin-polarised): 61 s on 4 vCPUs (Intel Xeon).", "r²SCAN+SOC single point with density of states (4 atoms, 3,087 k-points): 45 s on 16 vCPUs (Intel Xeon).", "Together these used 88 vCPU-minutes."]}}